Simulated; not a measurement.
{"material": "amorphous SiO₂/largely crystalline HfO₂ with an oxide layer of 75% Be and 25% Ge", "family": "dipole layers between amorphous silica and largely crystalline hafnia", "design": {"dopant": "Be", "codopant": "Ge", "share": 25}, "added_cations_1e14_per_cm2": {"Be": 5.44, "Ge": 1.81}, "method": "Learned potentials made this structure. NEP89 quenched the two films, and PET-MAD relaxed them, and then, with every mass set to 25 u, melted the middle of the stack at 5000 K, held it at 3200 K for 4.5 ps, cooled it to 1400 K in 9 ps and then to 100 K, and relaxed it. r²SCAN at 500 eV (PAW, Γ point, dipole correction) then relaxed it for up to 12 steps, towards 0.12 eV/Å. Atoms tagged 0 stayed where the potentials put them, and those tagged 2 moved as one body. The undoped stacks' and crystalline oxides' values were calculated beforehand in the DFT code, with the same PAW files. A threshold shift is the vacuum step of a blank, which is the same stack with a layer of HfO₂, less this stack's.", "check_against_measurements": "This method missed its check: for six elements, differences between mean shifts were 0.32 V off, where 0.25 was allowed and predicting no change gives 0.44. That supports a large change's direction, and not its size. The other quantities are unchecked. No measured shift was compared for Be. No measured shift was compared for Ge.", "limits": "There is no silicon channel, gate metal or fixed charge, and the layer was put at the interface by hand. The potentials have no explicit long-range electrostatics. PET-MAD's energies favour large dipoles more than r²SCAN's do, so it probably exaggerates differences between layers. The slab's free faces can set its gap. The melt's height is fixed by an assumed volume for each oxide, which the added thickness mostly repeats.", "note": "This is one small glass. Its step scatters from glass to glass by 0.6 to 1.2 V, depending on the layer, so only the mean of many is a prediction. A state's shares are as the DFT code divides it among the atoms, and another division would give other shares.", "zero_of_the_shifts": "The blank only adds HfO₂ to HfO₂, which should shift nothing, yet its vacuum step lies 0.26 ± 0.05 V from that of the stack with no layer, for an unknown cause. So the zero of these shifts is unsure by about that much, and those from the blank were mostly more negative than the measured ones.", "threshold_shift_of_all_cells_V": {"mean": 0.095, "standard_error": 0.079, "cells": 124, "mean_from_the_stack_with_no_layer": 0.355}, "left_out_of_the_mean_because": "the gap was under 0.2 eV", "r2SCAN": {"vacuum_step_hafnia_less_silica_eV": -0.854, "slab_gap_eV": 0.026, "highest_filled_state_shares": {"O": 0.55, "Si": 0.04, "Hf": 0.0, "Be": 0.0, "Ge": 0.41}, "lowest_empty_state_shares": {"O": 0.96, "Si": 0.0, "Hf": 0.03, "Be": 0.0, "Ge": 0.01}, "threshold_shift_V": -0.173, "largest_force_left_eV_per_angstrom": 0.116, "dopants": {"Be": {"effective_coordination_number": 3.25, "oxygen_bond_angstrom": 1.592, "share_of_its_oxygens_on_Si": 0.65, "share_of_its_oxygens_on_Hf": 0.47}, "Ge": {"effective_coordination_number": 3.26, "oxygen_bond_angstrom": 1.82, "share_of_its_oxygens_on_Si": 0.29, "share_of_its_oxygens_on_Hf": 0.71}}, "Si_O_Si_bridges": 39, "oxygens_on_one_Si": 18, "O_O_bonds": 0}, "structure_from_the_learned_potentials": {"cell_angstrom": [10.5, 10.5, 28.0], "elements": "O Si O Si O O O O O O Si O Si O O O O Si O Si O O O Si O O Si O O O O Si Si Si O O Si O Si O O O O O O O Si Si Si O Si O Si Si O Si O O O O Si O Si Si O O O O O O Si O O Hf O O O O O O O Hf O O Hf O O Hf Hf Hf Hf O O O O O Hf O O O O O Hf O Hf Hf Hf O Hf O Hf Hf O O O Hf O Hf Hf O O O O Hf O O O O O O Hf O O Hf O O Hf O O Hf Hf O O O O O Be Be Be Be O O O Ge O Be O Be O O Ge O", "tags": "100011000101101101011011100110011111000111001110001001111000010000000100112112122211122211122211212112212121122112112112212212222112221121122211111111111111111111", "positions_angstrom": [[1.005, 3.784, 9.54], [8.499, 0.38, 6.449], [6.005, 5.307, 8.041], [9.253, 5.872, 6.984], [6.393, 2.033, 12.114], [6.943, 3.533, 9.919], [2.183, 1.842, 8.23], [8.112, 10.235, 7.892], [0.698, 2.908, 6.31], [6.17, 8.994, 9.299], [9.8, 2.844, 7.157], [10.434, 5.948, 10.373], [0.995, 2.197, 9.265], [5.594, 0.103, 7.423], [2.184, 5.012, 11.389], [8.769, 1.927, 11.009], [1.512, 9.627, 7.898], [8.47, 8.486, 11.474], [10.091, 1.973, 8.493], [9.346, 7.025, 9.842], [4.431, 4.295, 9.878], [7.318, 10.379, 5.437], [6.665, 1.01, 9.712], [3.752, 4.539, 11.371], [10.274, 0.855, 12.933], [7.854, 5.862, 6.152], [1.434, 7.113, 6.135], [6.06, 5.013, 17.105], [3.114, 8.391, 9.767], [1.994, 0.681, 5.869], [9.397, 4.352, 7.523], [9.142, 7.205, 13.802], [10.193, 1.884, 11.746], [0.727, 4.641, 10.874], [8.104, 6.948, 10.915], [6.038, 9.868, 14.236], [5.011, 2.874, 6.234], [5.503, 6.865, 5.934], [4.252, 7.87, 5.942], [9.565, 8.541, 12.842], [4.638, 5.6, 14.721], [0.897, 1.486, 10.7], [9.069, 6.907, 8.248], [4.816, 9.271, 5.226], [9.573, 8.64, 10.232], [3.831, 3.168, 12.199], [6.864, 10.396, 15.531], [2.5, 8.381, 8.29], [2.096, 2.129, 6.625], [8.59, 2.023, 6.427], [4.134, 6.597, 13.56], [5.71, 4.23, 5.653], [5.738, 3.947, 8.918], [7.632, 2.758, 15.263], [6.085, 3.12, 14.788], [7.188, 2.122, 10.747], [9.412, 5.794, 13.125], [1.685, 7.072, 7.754], [0.053, 6.23, 6.016], [9.991, 10.393, 6.143], [1.025, 9.971, 6.368], [1.131, 2.317, 15.719], [6.66, 10.376, 8.605], [6.28, 5.552, 6.44], [3.852, 8.416, 7.409], [5.303, 1.534, 5.352], [3.381, 3.003, 6.2], [5.571, 2.79, 7.779], [1.128, 8.597, 5.54], [3.741, 0.412, 13.586], [5.718, 0.02, 5.8], [2.946, 6.941, 5.449], [7.66, 2.959, 16.88], [4.441, 9.153, 17.364], [6.48, 9.228, 20.954], [10.2, 0.128, 17.146], [8.134, 7.772, 18.995], [6.478, 3.981, 20.956], [1.278, 0.35, 19.213], [8.231, 3.655, 22.766], [8.23, 8.906, 22.767], [4.728, 5.095, 21.249], [3.536, 9.144, 15.342], [1.183, 5.559, 19.122], [6.562, 3.57, 18.367], [9.979, 9.229, 20.951], [1.237, 1.213, 22.714], [8.229, 10.344, 21.241], [1.819, 8.014, 15.42], [0.928, 3.596, 17.202], [9.748, 6.314, 18.64], [9.982, 1.254, 20.76], [4.731, 1.213, 22.713], [2.977, 3.982, 20.956], [7.989, 5.091, 19.084], [5.966, 7.836, 16.72], [4.731, 10.343, 21.242], [4.517, 10.327, 19.099], [1.228, 3.653, 22.774], [7.745, 1.152, 15.039], [7.158, 9.151, 12.006], [6.48, 6.505, 20.764], [2.979, 7.759, 22.346], [0.023, 7.869, 17.722], [2.979, 2.506, 22.341], [4.517, 4.137, 16.031], [9.98, 2.508, 22.342], [2.963, 0.367, 17.015], [2.37, 0.857, 15.212], [1.225, 8.906, 22.768], [1.229, 5.094, 21.248], [9.002, 9.138, 17.643], [4.664, 7.64, 18.794], [2.982, 1.259, 20.754], [4.906, 8.026, 13.323], [3.1, 6.207, 18.56], [4.725, 3.653, 22.77], [6.45, 6.702, 18.417], [3.28, 1.431, 18.673], [9.983, 3.978, 20.955], [8.222, 1.216, 22.711], [5.816, 0.06, 16.719], [1.236, 6.466, 22.718], [1.228, 10.345, 21.241], [8.622, 0.067, 19.096], [2.984, 6.509, 20.762], [2.978, 9.233, 20.959], [9.979, 6.505, 20.764], [8.231, 6.465, 22.719], [8.236, 6.746, 16.709], [4.874, 2.057, 13.414], [6.478, 1.256, 20.755], [4.731, 8.903, 22.767], [6.48, 7.757, 22.346], [4.837, 5.161, 19.187], [4.84, 2.68, 17.897], [9.98, 7.761, 22.343], [2.703, 7.708, 17.22], [10.264, 5.24, 16.909], [6.478, 2.508, 22.339], [8.231, 5.095, 21.246], [4.73, 6.462, 22.723], [7.558, 7.488, 14.174], [3.648, 2.545, 15.05], [2.576, 6.956, 13.958], [1.052, 9.736, 14.564], [10.458, 9.96, 13.495], [4.449, 9.484, 14.08], [9.402, 4.312, 13.311], [6.483, 8.575, 13.333], [4.412, 5.783, 12.156], [7.96, 9.246, 15.924], [2.882, 4.912, 16.943], [4.964, 7.878, 10.055], [10.213, 7.259, 15.046], [7.287, 7.686, 15.829], [2.132, 2.975, 18.575], [9.552, 6.297, 16.105], [8.731, 3.505, 14.367], [10.424, 3.608, 12.025], [10.183, 1.013, 18.71], [10.012, 2.685, 18.289]]}, "structure_after_r2SCAN": {"cell_angstrom": [10.5, 10.5, 28.0], "elements": "O Si O Si O O O O O O Si O Si O O O O Si O Si O O O Si O O Si O O O O Si Si Si O O Si O Si O O O O O O O Si Si Si O Si O Si Si O Si O O O O Si O Si Si O O O O O O Si O O Hf O O O O O O O Hf O O Hf O O Hf Hf Hf Hf O O O O O Hf O O O O O Hf O Hf Hf Hf O Hf O Hf Hf O O O Hf O Hf Hf O O O O Hf O O O O O O Hf O O Hf O O Hf O O Hf Hf O O O O O Be Be Be Be O O O Ge O Be O Be O O Ge O", "tags": "100011000101101101011011100110011111000111001110001001111000010000000100112112122211122211122211212112212121122112112112212212222112221121122211111111111111111111", "positions_angstrom": [[1.072, 3.812, 9.498], [8.499, 0.38, 6.449], [6.005, 5.307, 8.041], [9.253, 5.872, 6.984], [6.579, 2.119, 12.082], [7.004, 3.539, 9.851], [2.183, 1.842, 8.23], [8.112, 10.235, 7.892], [0.698, 2.908, 6.31], [6.137, 9.012, 9.326], [9.8, 2.844, 7.157], [10.585, 6.012, 10.277], [1.004, 2.221, 9.247], [5.594, 0.103, 7.423], [2.297, 5.068, 11.362], [8.9, 1.991, 10.978], [1.512, 9.627, 7.898], [8.83, 8.673, 11.411], [10.091, 1.973, 8.493], [9.498, 7.103, 9.795], [4.485, 4.328, 9.913], [7.318, 10.379, 5.437], [6.736, 1.006, 9.718], [3.874, 4.677, 11.404], [10.451, 0.996, 12.972], [7.854, 5.862, 6.152], [1.434, 7.113, 6.135], [6.639, 5.251, 17.004], [3.117, 8.385, 9.783], [1.994, 0.681, 5.869], [9.397, 4.352, 7.523], [9.557, 7.373, 13.68], [10.309, 1.973, 11.747], [0.849, 4.708, 10.81], [8.344, 7.131, 10.963], [6.434, 10.036, 14.182], [5.011, 2.874, 6.234], [5.503, 6.865, 5.934], [4.252, 7.87, 5.942], [9.976, 8.701, 12.722], [5.069, 5.801, 14.605], [0.981, 1.529, 10.692], [9.069, 6.907, 8.248], [4.816, 9.271, 5.226], [9.838, 8.715, 10.091], [4.07, 3.42, 12.37], [7.31, 10.607, 15.426], [2.5, 8.381, 8.29], [2.096, 2.129, 6.625], [8.59, 2.023, 6.427], [4.446, 6.817, 13.513], [5.71, 4.23, 5.653], [5.738, 3.947, 8.918], [8.078, 2.957, 15.263], [6.543, 3.34, 14.758], [7.319, 2.152, 10.682], [9.789, 5.95, 13.023], [1.685, 7.072, 7.754], [0.053, 6.23, 6.016], [9.991, 10.393, 6.143], [1.025, 9.971, 6.368], [1.608, 2.598, 15.633], [6.66, 10.376, 8.605], [6.28, 5.552, 6.44], [3.852, 8.416, 7.409], [5.303, 1.534, 5.352], [3.381, 3.003, 6.2], [5.571, 2.79, 7.779], [1.128, 8.597, 5.54], [4.096, 0.62, 13.601], [5.718, 0.02, 5.8], [2.946, 6.941, 5.449], [8.123, 3.095, 16.893], [4.963, 9.366, 17.286], [7.112, 9.486, 20.853], [10.921, 0.38, 17.062], [8.807, 8.08, 18.858], [7.109, 4.239, 20.854], [1.889, 0.631, 19.098], [8.862, 3.913, 22.665], [8.862, 9.165, 22.666], [5.36, 5.354, 21.148], [3.93, 9.327, 15.314], [1.782, 5.827, 19.005], [7.092, 3.874, 18.385], [10.61, 9.488, 20.849], [1.868, 1.471, 22.612], [8.86, 10.602, 21.139], [2.179, 8.234, 15.496], [1.542, 3.93, 17.065], [10.368, 6.601, 18.536], [10.614, 1.513, 20.658], [5.362, 1.471, 22.612], [3.608, 4.24, 20.855], [8.618, 5.379, 18.968], [6.49, 8.086, 16.61], [5.362, 10.601, 21.14], [5.098, 10.566, 19.006], [1.859, 3.911, 22.672], [8.17, 1.373, 14.937], [7.569, 9.435, 11.936], [7.111, 6.764, 20.663], [3.61, 8.017, 22.244], [0.615, 8.12, 17.429], [3.61, 2.764, 22.24], [5.091, 4.382, 15.964], [10.611, 2.767, 22.24], [3.489, 0.583, 16.974], [2.767, 1.023, 15.213], [1.856, 9.164, 22.666], [1.861, 5.352, 21.147], [9.582, 9.41, 17.483], [5.283, 7.873, 18.724], [3.613, 1.517, 20.652], [5.238, 8.23, 13.213], [3.719, 6.455, 18.514], [5.356, 3.911, 22.668], [7.077, 6.974, 18.291], [3.923, 1.666, 18.572], [10.614, 4.236, 20.853], [8.854, 1.474, 22.61], [6.287, 0.307, 16.623], [1.867, 6.724, 22.616], [1.86, 10.604, 21.139], [9.243, 0.345, 18.945], [3.615, 6.767, 20.66], [3.609, 9.492, 20.858], [10.61, 6.763, 20.662], [8.863, 6.723, 22.618], [8.725, 6.989, 16.619], [5.201, 2.276, 13.456], [7.109, 1.514, 20.654], [5.362, 9.161, 22.666], [7.112, 8.015, 22.244], [5.501, 5.384, 19.089], [5.381, 2.954, 17.876], [10.611, 8.019, 22.242], [3.24, 7.917, 17.233], [10.807, 5.501, 16.801], [7.109, 2.766, 22.238], [8.863, 5.353, 21.145], [5.361, 6.721, 22.622], [7.984, 7.707, 14.078], [4.112, 2.734, 15.178], [2.929, 7.138, 14.048], [1.434, 9.932, 14.542], [10.814, 10.123, 13.479], [4.824, 9.675, 14.046], [9.756, 4.477, 13.261], [6.872, 8.798, 13.226], [4.52, 6.015, 12.068], [8.474, 9.508, 15.812], [3.427, 5.09, 16.931], [4.93, 7.922, 10.037], [10.63, 7.445, 14.911], [7.79, 7.925, 15.711], [2.611, 3.163, 18.526], [10.012, 6.505, 15.995], [9.17, 3.755, 14.423], [10.56, 3.695, 11.978], [10.779, 1.299, 18.633], [10.638, 2.985, 18.196]]}, "run_times": ["melt and quench of 2 cells with the learned potential PET-MAD, 64 runs (162 atoms): 2,275 to 5,627 s each on 4 vCPUs (AMD EPYC, Intel Xeon).", "r²SCAN relaxation, 128 runs (162 atoms): 109 to 960 s each on 16 vCPUs (AMD EPYC, Intel Xeon).", "HSE06 single point, 4 runs (162 atoms): 334 to 816 s each on 16 vCPUs (AMD EPYC, Intel Xeon)."]}